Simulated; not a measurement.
{"formula": "CuRh2Te4", "space_group": "Fd-3m", "property": "band gap", "method": {"name": "HSE06, without phonons or spin–orbit coupling, but for the values that name the coupling", "program": "dft", "known_error": "In our tests HSE06 closed several narrow gaps, of up to 0.3 eV, and an optical one of 0.75 eV. A zero can also be false where the real crystal has a lower symmetry."}, "notes": ["The calculation keeps the crystal's symmetry, so it could miss a gap that needs orbitals or charges to order, or atoms to pair."], "values": {"band_gap_eV": 0.0, "band_gap_with_spin_orbit_eV": 0.0}, "structure": {"origin_choice": 2, "cell": {"a": 11.027}, "sites": [["Cu", "8a", 0.125, 0.125, 0.125], ["Rh", "16d", 0.5, 0.5, 0.5], ["Te", "32e", 0.2598, 0.2598, 0.2598]], "relaxed_in": "r²SCAN", "starting_structure": "a calculated one, made by putting other elements into a structure from the Materials Project or the Crystallography Open Database and relaxing it with the learned potential PET-OMat"}, "ground_state": {"method": "r²SCAN", "program": "dft", "energy_above_hull_meV_per_atom": 1, "band_gap_eV": 0.0, "band_gap_with_spin_orbit_eV": 0.0, "magnetic_order": "none"}, "notes_on_the_results": {"notes": ["When HSE06 is made self-consistent with spin–orbit coupling, there is still no gap.", "The remaining notes are on the crystal's structure and ground state.", "Spin–orbit coupling takes the ground state's density of states at the Fermi level from 0.46 to 0.36 per eV per atom."]}, "run_times": {"this_property": ["HSE06 single point with band energies (14 atoms, 4×4×4 k-mesh, bands at 3 k-points): 21 s on 16 vCPUs (AMD EPYC 9R45).", "HSE06 single point (14 atoms, 4×4×4 k-mesh): 24 s on 16 vCPUs (Intel Xeon 6975P-C).", "r²SCAN+SOC single point with band energies (14 atoms, 5×5×5 k-mesh, with a search for the band edges over many further k-points): 18 s on 16 vCPUs (AMD EPYC).", "HSE06+SOC single point (14 atoms, 4×4×4 k-mesh): 3.4 min on 32 vCPUs (AMD EPYC).", "Together these used 2.1 vCPU-hours."]}}